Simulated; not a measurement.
{"series": "Capture at the (-1/-2) level of C_N in wurtzite AlN, alone and with a neighbouring defect", "what_changes": "the neighbour", "about": "These values are gathered from the members' own records, and the series may have further members that aren't given here. A pair of members is compared in the methods that have both. The methods disagree on it if two put it in opposite orders, each by more than any stated margin, and it's otherwise too close to tell if one is within that margin. Signs are counted likewise. A percentage is null where the mean size is within the margin. Agreement between methods doesn't show that they're right.", "quantities": [{"quantity": "the level above the valence band, in eV", "methods_and_checks": ["DFT, in supercells of 120 to 224 sites, with the screened hybrid HSE06, r²SCAN with 1/ε∞ of exact exchange (DD-r²SCAN), the middle-range hybrid HISS and plain r²SCAN. Each has its own band edges and its own curves, along the line between the two charges' minima. A small v is a vacancy. HSE06's levels passed their lab check, missing 55 measured ones, mostly in Si, Ge and GaN, by 0.13 eV on average (10% of the gap), while HISS's and r²SCAN's failed it. HSE06's differences within a host missed by 0.14 eV, nearly their own mean size, its only three in oxides were about 0.4 eV too shallow, and no gate oxide or silicon nitride was checked."], "members": [{"member": "C_N–v_Al", "note": "-1 is never the stable charge. Its own record has further notes.", "HSE06": 2.39, "DD-r²SCAN": 2.98, "HISS": 2.9, "r²SCAN": 1.91}, {"member": "C_N–v_N", "note": "Its own record has further notes.", "HSE06": 5.16, "DD-r²SCAN": 5.86, "HISS": 5.81, "r²SCAN": 4.69}, {"member": "C_N–Li_Al", "note": "Its own record has further notes.", "HSE06": 2.26, "DD-r²SCAN": 2.6, "HISS": 2.63, "r²SCAN": 1.72}, {"member": "Be_Al–C_N", "note": "Its own record has further notes.", "HSE06": 2.86, "DD-r²SCAN": 3.48, "HISS": 3.45, "r²SCAN": 2.37}, {"member": "C_N–C_N", "note": "Its own record has further notes.", "HSE06": 2.74, "DD-r²SCAN": 3.27, "HISS": 3.18, "r²SCAN": 2.29}, {"member": "C_N–O_N", "note": "-1 is never the stable charge. Its own record has further notes. It's outside the gap in r²SCAN.", "HSE06": 5.47, "DD-r²SCAN": 6.15, "HISS": 6.08, "r²SCAN": 5.04}, {"member": "C_N–Mg_Al", "note": "Its own record has further notes.", "HSE06": 3.05, "DD-r²SCAN": 3.65, "HISS": 3.62, "r²SCAN": 2.56}, {"member": "C_N–Ca_Al", "note": "Its own record has further notes.", "HSE06": 3.27, "DD-r²SCAN": 3.88, "HISS": 3.84, "r²SCAN": 2.78}, {"member": "C_N–Zn_Al", "note": "Its own record has further notes.", "HSE06": 2.92, "DD-r²SCAN": 3.5, "HISS": 3.45, "r²SCAN": 2.46}, {"member": "C_N–Ge_Al", "note": "-1 is never the stable charge. Its own record has further notes.", "HSE06": 5.0, "DD-r²SCAN": 5.59, "HISS": 5.53, "r²SCAN": 4.48}], "agreement": {"margin": 0.03, "all methods": {"on_each_member's_sign": {"agree": 10, "disagree": 0}, "on_each_pair's_order": {"agree": 44, "disagree": 0, "too_close_to_tell": 1}}, "DD-r²SCAN against HSE06": {"on_each_member's_sign": {"agree": 10, "disagree": 0}, "on_each_pair's_order": {"agree": 44, "disagree": 0, "too_close_to_tell": 1}, "mean_difference": 0.584, "mean_absolute_difference_as_percent_of_the_mean_size": 16.6, "mean_absolute_difference_in_changes_between_members_as_percent_of_their_mean_size": 7.5}, "HISS against HSE06": {"on_each_member's_sign": {"agree": 10, "disagree": 0}, "on_each_pair's_order": {"agree": 44, "disagree": 0, "too_close_to_tell": 1}, "mean_difference": 0.537, "mean_absolute_difference_as_percent_of_the_mean_size": 15.3, "mean_absolute_difference_in_changes_between_members_as_percent_of_their_mean_size": 7.0}, "r²SCAN against HSE06": {"on_each_member's_sign": {"agree": 10, "disagree": 0}, "on_each_pair's_order": {"agree": 45, "disagree": 0}, "mean_difference": -0.482, "mean_absolute_difference_as_percent_of_the_mean_size": 13.7, "mean_absolute_difference_in_changes_between_members_as_percent_of_their_mean_size": 2.8}}}, {"quantity": "the mean of the two charges' relaxation energies, in eV", "methods_and_checks": ["DFT, in supercells of 120 to 224 sites, with the screened hybrid HSE06, r²SCAN with 1/ε∞ of exact exchange (DD-r²SCAN), the middle-range hybrid HISS and plain r²SCAN. Each has its own band edges and its own curves, along the line between the two charges' minima. A small v is a vacancy. These missed their lab check: 20 in HSE06, mostly in GaN, were too large by 0.17 eV on average (53% of their mean), as an offset and not a factor, though changes within a host were good to 28%."], "members": [{"member": "C_N–v_Al", "note": "-1 is never the stable charge. Its own record has further notes.", "HSE06": 0.65, "DD-r²SCAN": 0.75, "HISS": 0.83, "r²SCAN": 0.51}, {"member": "C_N–v_N", "note": "Its own record has further notes.", "HSE06": 0.8, "HISS": 0.87, "r²SCAN": 0.78}, {"member": "C_N–Li_Al", "note": "Its own record has further notes.", "HSE06": 0.71, "DD-r²SCAN": 0.76, "HISS": 0.83}, {"member": "Be_Al–C_N", "note": "Its own record has further notes.", "HSE06": 1.08, "DD-r²SCAN": 1.16, "HISS": 1.21, "r²SCAN": 1.03}, {"member": "C_N–C_N", "note": "Its own record has further notes.", "DD-r²SCAN": 0.76, "HISS": 0.78, "r²SCAN": 0.69}, {"member": "C_N–O_N", "note": "-1 is never the stable charge. Its own record has further notes.", "HSE06": 1.34, "DD-r²SCAN": 1.43, "r²SCAN": 1.28}, {"member": "C_N–Mg_Al", "note": "Its own record has further notes.", "HISS": 0.86, "r²SCAN": 0.76}, {"member": "C_N–Ca_Al", "note": "Its own record has further notes.", "HSE06": 0.95, "DD-r²SCAN": 1.02, "HISS": 1.06, "r²SCAN": 0.92}, {"member": "C_N–Zn_Al", "note": "Its own record has further notes.", "HSE06": 0.75, "DD-r²SCAN": 0.8, "r²SCAN": 0.7}, {"member": "C_N–Ge_Al", "note": "-1 is never the stable charge. Its own record has further notes.", "HSE06": 1.41, "DD-r²SCAN": 1.49, "r²SCAN": 1.34}]}, {"quantity": "the classical barrier to capturing an electron, in eV, where the level is in the gap and the curves give one under 2.5", "methods_and_checks": ["DFT, in supercells of 120 to 224 sites, with the screened hybrid HSE06, r²SCAN with 1/ε∞ of exact exchange (DD-r²SCAN), the middle-range hybrid HISS and plain r²SCAN. Each has its own band edges and its own curves, along the line between the two charges' minima. A small v is a vacancy. These missed their lab check: half of 16 in HSE06 were 0.12 to 2.3 eV where the measured activation energy is under 0.09, so a high one doesn't show that the real capture is slow."], "members": [{"member": "C_N–v_Al", "note": "-1 is never the stable charge. Its own record has further notes. HSE06's is over 2.5."}, {"member": "C_N–v_N", "note": "Its own record has further notes.", "HSE06": 0.04, "DD-r²SCAN": 0.0, "HISS": 0.0}, {"member": "C_N–Li_Al", "note": "Its own record has further notes."}, {"member": "Be_Al–C_N", "note": "Its own record has further notes."}, {"member": "C_N–C_N", "note": "Its own record has further notes."}, {"member": "C_N–O_N", "note": "-1 is never the stable charge. Its own record has further notes."}, {"member": "C_N–Mg_Al", "note": "Its own record has further notes."}, {"member": "C_N–Ca_Al", "note": "Its own record has further notes."}, {"member": "C_N–Zn_Al", "note": "Its own record has further notes."}, {"member": "C_N–Ge_Al", "note": "-1 is never the stable charge. Its own record has further notes.", "DD-r²SCAN": 0.08, "HISS": 0.09}]}, {"quantity": "the classical barrier to capturing a hole, in eV, where the level is in the gap and the curves give one under 2.5", "methods_and_checks": ["DFT, in supercells of 120 to 224 sites, with the screened hybrid HSE06, r²SCAN with 1/ε∞ of exact exchange (DD-r²SCAN), the middle-range hybrid HISS and plain r²SCAN. Each has its own band edges and its own curves, along the line between the two charges' minima. A small v is a vacancy. These missed their lab check: half of 16 in HSE06 were 0.12 to 2.3 eV where the measured activation energy is under 0.09, so a high one doesn't show that the real capture is slow."], "members": [{"member": "C_N–v_Al", "note": "-1 is never the stable charge. Its own record has further notes. HSE06's, HISS's and r²SCAN's rest on an extended curve."}, {"member": "C_N–v_N", "note": "Its own record has further notes. HSE06's is over 2.5."}, {"member": "C_N–Li_Al", "note": "Its own record has further notes."}, {"member": "Be_Al–C_N", "note": "Its own record has further notes. HSE06's, DD-r²SCAN's, HISS's and r²SCAN's rest on an extended curve."}, {"member": "C_N–C_N", "note": "Its own record has further notes. HSE06's, HISS's and r²SCAN's rest on an extended curve."}, {"member": "C_N–O_N", "note": "-1 is never the stable charge. Its own record has further notes. HSE06's is over 2.5."}, {"member": "C_N–Mg_Al", "note": "Its own record has further notes. HSE06's, HISS's and r²SCAN's rest on an extended curve."}, {"member": "C_N–Ca_Al", "note": "Its own record has further notes. HSE06's, HISS's and r²SCAN's rest on an extended curve."}, {"member": "C_N–Zn_Al", "note": "Its own record has further notes. HSE06's and r²SCAN's rest on an extended curve."}, {"member": "C_N–Ge_Al", "note": "-1 is never the stable charge. Its own record has further notes. HSE06's is over 2.5."}]}]}